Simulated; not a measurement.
{"formula": "BiSbO4", "space_group": "C2/c", "property": "point defect", "of": {"defect": "interstitial O"}, "method": {"name": "HSE06 supercell at one k-point, with the atoms held where r²SCAN left them after a search in PBEsol, and corrected for its size", "program": "VASP 6.6.1, with our DFT code for the band gap and the permittivities, and pydefect 0.10.1 for the correction", "known_error": "This sort of defect wasn't checked systematically, but donors' levels deeper than 0.1 eV were 0.3 eV from measured ones on average, and anion vacancies' 0.5 eV."}, "notes": ["Charges from +4 to −2 were calculated, in a supercell of 60 atoms whose images lie 9.5 Å apart. There, at one mean-value k-point, away from Γ, VASP relaxed 24 defect structures with PBEsol, and then, with r²SCAN, the best at each charge that the defect held. A relaxation stops, often at its first step in the second functional, once it is predicted to gain under 4 meV more in the first or 8 meV in the second, and that gain is counted. One that runs out of steps may have up to 50 meV left. The size correction (after Kumagai and Oba) uses a static permittivity of 15 to 25 by axis.", "Each charge's spin was chosen at a k-point that splits degenerate levels, and in PBEsol unless another came close there, so a higher one may be the true one. Only its likeliest places were calculated, so a lower one may have been missed. Only the nearest neighbours are listed, so longer bonds may be left out.", "The remaining notes are on the crystal's structure and ground state.", "With spin–orbit coupling a gap in r²SCAN is usually too narrow, so it needn't be nearer the real one than the gap without."], "caution": "Some of these results are doubtful; see the notes after them.", "values": {"host_band_gap_eV": 4.29, "stable_charges": [4, 1, 0, -2], "further_charges_may_be_stable": true, "transition_levels": [{"charges": "+4/+1", "above_valence_band_eV": 0.45, "below_conduction_band_eV": 3.84}, {"charges": "+1/0", "above_valence_band_eV": 1.66, "below_conduction_band_eV": 2.63}, {"charges": "0/-2", "above_valence_band_eV": 2.78, "below_conduction_band_eV": 1.51}]}, "structure": {"cell": {"a": 12.056, "b": 4.917, "c": 5.507, "beta": 104.96}, "sites": [["Bi", "4e", 0, 0.2379, 0.25], ["Sb", "4c", 0.25, 0.25, 0], ["O", "8f", 0.0963, 0.0921, 0.9614], ["O", "8f", 0.1879, 0.4599, 0.6828]], "relaxed_in": "r²SCAN", "starting_structure": "a measured one from the Crystallography Open Database"}, "ground_state": {"method": "r²SCAN", "program": "our DFT code", "energy_above_hull_meV_per_atom": 0, "magnetic_order": "none"}, "notes_on_the_results": {"notes": ["VASP then ran HSE06 on seven of the defect's structures and on the perfect cell, with the atoms held. Those are the states that were stable in r²SCAN or might become so, and the hybrid hasn't tested any other charge. The valence-band top is the perfect cell's highest level, moved by r²SCAN's step from its k-point to the true top, and the gap of 4.3 eV is HSE06's by our DFT code. These values leave out spin–orbit coupling, which narrows the ground state's gap by 0.19 eV.", "As the Fermi level rises through the gap, the defect's charge goes from +4 to +1, then 0, then −2. (+4/+1) lies 0.45 eV above the valence-band top and 3.84 eV below the conduction-band bottom. It takes more than one electron at once (negative U), and there the charge +3 lies 0.56 eV higher and +2 lies 0.06 eV higher. (+1/0) lies 1.66 eV above the valence-band top and 2.63 eV below the conduction-band bottom. (0/−2) lies 2.78 eV above the valence-band top and 1.51 eV below the conduction-band bottom. It takes more than one electron at once (negative U), and there the charge −1 lies 0.50 eV higher.", "Counting from the valence-band top, the study from r²SCAN's energies, in the same gap, has (+4/+2) at 0.21 eV; (+2/+1) at 0.73 eV; (+1/0) at 1.71 eV; (0/−2) at 2.69 eV.", "At a charge of −2, it has 2 Sb at 2.01 to 2.14 Å, 1 Bi at 2.32 Å and 3 O at 2.35 to 2.38 Å, and 2 O atoms have moved 0.7 to 0.8 Å away from it. At a charge of 0, it has 1 O at 1.50 Å. At a charge of +1, with one unpaired electron and 46% of the atoms' spin on one O, it has 1 O at 1.37 Å. At a charge of +4, it has 2 O at 1.43 to 1.48 Å, and one O atom has moved 1.3 Å off its site.", "At a charge of +2, HSE06 leaves a force of 1.6 eV/Å, net of any in the perfect cell, on an atom of a localised state that misses being stable by 0.06 eV, so that state might gain up to some tenths of an eV by relaxing.", "In the study in r²SCAN, the last hole at a charge of +4 is bound hardly more deeply, if at all, than one that traps itself in the perfect crystal, which gains 0.43 eV with its self-interaction avoided. So it may belong or pass to the host, and that charge may not be stable. In such a compound of Bi, HSE06's gap may be too wide as well as too narrow, and the levels' depths err with it.", "The remaining notes are on the crystal's structure and ground state.", "Without spin–orbit coupling, a wide gap in r²SCAN of an oxide of Bi is typically within about 10% of the measured edge of absorption."]}, "run_times": {"this_property": ["Our DFT code, r²SCAN single point (12 atoms, 60 k-points): 7 s on 4 vCPUs (AMD EPYC).", "Our DFT code, HSE06 single point with band energies (12 atoms, 48 k-points, bands at 1 k-point): 37 s on 16 vCPUs (AMD EPYC).", "Our DFT code, r²SCAN single point with band energies (12 atoms, 120 k-points, bands at 4 k-points): 11 s on 4 vCPUs (AMD EPYC).", "Our DFT code, r²SCAN DFPT Γ-point phonons, permittivity and Born charges with their ground state (12 atoms, 60 k-points, further k-points of its own for the field's response): 15 s on 16 vCPUs (AMD EPYC).", "pydefect, finite-size charge corrections, 31 runs: 2 to 3 s each on 4 vCPUs (AMD EPYC), summing to 72 s.", "Its runs, timed or not, include those on the perfect crystal, and the semilocal search for the defect's structures."]}}